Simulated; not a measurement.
{"formula": "Na2C2O4N8·3H2O", "space_group": "C2", "property": "band gap", "method": {"name": "HSE06, without phonons or spin–orbit coupling, but for the values that name the coupling", "program": "dft", "known_error": "In our tests on 150 semiconductors to which it gave 1 to 4 eV, HSE06 missed the measured gap by 0.3 eV on average, and was up to about 1 eV too narrow in ionic ones."}, "notes": ["Coordinates of k are in the reciprocal axes of the conventional cell."], "structure": {"cell": {"a": 8.803, "b": 12.433, "c": 6.102, "beta": 129.2}, "sites": [["Na", "4c", 0.2286, 0, 0.5855], ["C", "4c", 0.1064, 0.2753, 0.4206], ["O", "2a", 0, 0.5868, 0], ["O", "4c", 0.0937, 0.9613, 0.8202], ["O", "4c", 0.1599, 0.7394, 0.8611], ["O", "4c", 0.2474, 0.1152, 0.2826], ["N", "4c", 0.0524, 0.3721, 0.4602], ["N", "4c", 0.0564, 0.1808, 0.4633], ["N", "4c", 0.2097, 0.2928, 0.3265], ["N", "4c", 0.2353, 0.7123, 0.7481], ["H", "4c", 0.0571, 0.6347, 0.9425], ["H", "4c", 0.1342, 0.8866, 0.8726], ["H", "4c", 0.1565, 1.0028, 0.9919]], "relaxed_in": "r²SCAN", "starting_structure": "a measured one from the Crystallography Open Database"}, "values": {"band_gap_eV": 2.91, "gap_type": "indirect", "valence_top_at": "zone-boundary point k = (0, 0, 0.5)", "conduction_bottom_at": "zone-boundary point k = (0, 1, 0)", "least_direct_gap_eV": 2.95, "least_direct_gap_at": "zone-boundary point k = (0, 0, 0.5)", "band_gap_with_spin_orbit_eV": 2.91}, "ground_state": {"method": "r²SCAN", "program": "dft", "energy_above_hull_meV_per_atom": 477, "band_gap_eV": 1.8, "magnetic_order": "none"}, "notes_on_the_results": {"notes": ["Spin–orbit coupling doesn't change the gap in r²SCAN on this structure, and so is taken not to change HSE06's."]}, "run_times": {"this_property": ["HSE06 single point with band energies (25 atoms, 45 k-points, bands at 5 k-points): 31 s on 16 vCPUs (AMD EPYC).", "r²SCAN+SOC single point with band energies (25 atoms, 36 k-points, with a search for the band edges over many further k-points): 39 s on 16 vCPUs (AMD EPYC).", "Together these used 19 vCPU-minutes.", "Of these, the runs added for a study of the band edges with spin–orbit coupling (methods run: r²SCAN+SOC) used 10 vCPU-minutes.", "A calculation may also rest on runs that weren't added for it."]}}